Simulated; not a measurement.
{"formula": "HgGeSe", "space_group": "C2/m", "property": "surface energy and work function", "of": {"face": "(1 0 0)", "terminations": ["Hg, with Hg at 1.46 Å beneath it as cut", "Ge, with Se at 0.25 Å beneath it as cut"]}, "method": {"name": "r²SCAN+rVV10 on a slab", "program": "dft", "known_error": "In our r²SCAN tests, work functions were 0.2 eV too low on average and up to 0.7 (37 faces of 16 crystals), and five elements' mean surface energies within 21% of measurement; compounds' are untested."}, "notes": ["The surface stress is rough: in our test on one face of a metal, it went from 0.8 to 1.9 N/m with the mesh and the thickness.", "The cut breaks 11.1 Hg–Ge (3.08 Å) bonds per nm², for the two new faces together.", "The slab's two sides differ, so its energy and stress are their means, and any pair of numbers is in the order of the terminations.", "The slab is bare and stoichiometric. A learned potential (PET-OMat) chose its cut and starting positions, from which r²SCAN+rVV10 relaxed it, with its middle held. A reconstruction may have been missed, and no other thickness was tried.", "The values leave out spin–orbit coupling."], "caution": "Some of these results are doubtful; see the notes after them.", "values": {"mean_surface_energy_J_per_m2": null, "work_function_eV": [4.28, 4.32], "mean_tensile_surface_stress_averaged_over_directions_N_per_m": -0.1, "outer_atoms_move_out_from_slab_middle_A": [{"Hg": 0.19}, {"Ge": -0.02}]}, "structure": {"cell": {"a": 17.924, "b": 3.582, "c": 5.022, "beta": 87.39}, "sites": [["Hg", "4i", 0.0407, 0, 0.2373], ["Ge", "4i", 0.3288, 0, 0.6037], ["Se", "4i", 0.1851, 0, 0.7471]], "relaxed_in": "r²SCAN+rVV10", "starting_structure": "a calculated one from the Alexandria database", "slab": {"atoms": 12, "thickness_A": 17.9, "surface_cell": {"a": 3.58, "b": 5.02, "gamma": 90.0}}}, "ground_state": {"method": "r²SCAN+rVV10", "program": "dft", "energy_above_hull_meV_per_atom": 131, "magnetic_order": "none"}, "notes_on_the_results": {"notes": ["Relaxed in a learned potential, the crystal would itself distort in this face's cell. That may have lowered the surface energy by up to 0.05 J/m², so it isn't given as a value. The slab's free planes may have distorted too, so its other values are less sure.", "The slab has a gap of 0.17 eV, at whose middle the Fermi level is taken.", "The atoms of so soft a crystal can stay where the learned potential left them, with forces under the limit, so the outer atoms' moves are unsure.", "Another cut of this face, which the learned potential puts about as low or lower, wasn't calculated to the end or failed a check.", "The remaining notes are on the crystal's structure and ground state.", "The crystal's relaxation moved far from the starting structure.", "The crystal's strongest bonds, judged by their lengths, formed chains before its relaxation, and now form a three-dimensional network.", "Another structure of this formula, one from Alexandria in space group P2_1/m, lies 59 meV per atom below the crystal."]}, "run_times": {"this_property": ["The learned potential PET-OMat, first guess at the structure, which DFT may not use (6 atoms): 14 s on 4 vCPUs (AMD EPYC).", "The learned potential PET-OMat, screening and relaxations of candidate slabs, 3 runs (at most 112 atoms): from 42 s (1 face) to 5.8 min (14 faces) on 16 vCPUs (Intel Xeon), summing to 9.1 min.", "r²SCAN+rVV10 relaxation in a fixed cell, 5 runs (cell with vacuum): from 31 s (12 atoms, 88 k-points, 5 steps) to 11 min (30 atoms, 44 k-points, 12 steps) on 16 vCPUs, summing to 15 min.", "r²SCAN+rVV10 single point, 8 runs: from 27 s (12 atoms, 176 k-points, cell with vacuum) to 3.8 min (30 atoms, 96 k-points, cell with vacuum) on 16 vCPUs (Intel Xeon), summing to 12 min.", "r²SCAN+rVV10 single point with band energies, 4 runs (cell with vacuum): from 40 s (12 atoms, 176 k-points, bands at 37 k-points) to 2.3 min (30 atoms, 96 k-points, bands at 25 k-points) on 16 vCPUs, summing to 5.0 min.", "Together these used 11 vCPU-hours.", "These runs were for 5 cuts of its faces together."]}}